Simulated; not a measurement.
{"formula": "Ca2Au2Bi", "space_group": "P4/mbm", "property": "relaxed structure and formation energy", "method": {"name": "r²SCAN+rVV10", "program": "dft"}, "notes": ["A learned potential took the relaxation's first steps, and DFT finished it. No distortion of lower symmetry was looked for, except any that an order of spins or orbitals brings, so the crystal may be unstable against one.", "The values with spin–orbit coupling rest on a further run, with no atom moved. All the others leave it out.", "The hull is built from a list of measured and predicted phases of these elements, in the same method. Most of those were relaxed by a learned potential and then loosely by DFT, which in a few left the potential's cell as it was.", "In our tests the cohesive energies of 22 transition metals missed by 0.4 eV per atom on average, and a compound carries its elements' errors in proportion.", "Without spin–orbit coupling, which lowers free atoms of Tl, Pb, Bi and Po, the cohesive energy is too high.", "The states at the Fermi level are averaged over about 0.1 eV.", "The formation energy is relative to fcc Ca, fcc Au and rhombohedral Bi."], "values": {"formation_energy_eV_per_atom": -0.799, "energy_above_hull_meV_per_atom": 41, "cohesive_energy_eV_per_atom": 3.72, "band_gap_eV": 0.0, "states_at_fermi_level_per_eV_per_atom": 0.31, "unenhanced_sommerfeld_coefficient_mJ_per_K2_per_mol_of_atoms": 0.74, "density_g_per_cm3": 9.24, "volume_Å3_per_atom": 24.56, "magnetic_order": "none", "formation_energy_with_spin_orbit_eV_per_atom": -0.789, "band_gap_with_spin_orbit_eV": 0.0, "states_at_fermi_level_with_spin_orbit_per_eV_per_atom": 0.36, "dimensions_of_bonding": 3, "is_polar": false, "nearest_neighbours_Å": {"Au–Au": 2.79, "Ca–Au": 3.01, "Au–Bi": 3.27}, "neighbours": {"Ca": "6 Au (2 at 3.01 and 4 at 3.06 Å) and 4 Bi at 3.54 Å", "Au": "1 Au at 2.79 Å, 6 Ca (2 at 3.01 and 4 at 3.06 Å) and 2 Bi at 3.27 Å", "Bi": "4 Au at 3.27 Å, 8 Ca at 3.54 Å and 2 Bi at 3.64 Å"}, "shortest_distances_of_other_pairs_Å": {"Ca–Ca": 3.64}, "lowest_mixture_of_other_formulas": [{"formula": "CaAu2", "space_group": "Imma", "share_of_atoms": 0.4, "formation_energy_eV_per_atom": -0.723, "structure_is_from": "the Materials Project"}, {"formula": "Ca5AuBi3", "space_group": "Cmc2_1", "share_of_atoms": 0.3, "formation_energy_eV_per_atom": -1.041, "structure_is_from": "our own calculations"}, {"formula": "CaAuBi", "space_group": "F-43m", "share_of_atoms": 0.3, "formation_energy_eV_per_atom": -0.794, "structure_is_from": "the Materials Project"}], "energy_above_that_mixture_meV_per_atom": 41}, "structure": {"cell": {"a": 8.211, "c": 3.642}, "sites": [["Ca", "4g", 0.174, 0.674, 0], ["Au", "4h", 0.3799, 0.8799, 0.5], ["Bi", "2b", 0, 0, 0.5]], "relaxed_in": "r²SCAN+rVV10", "before_relaxation": {"source": "a calculated one from the Alexandria database", "space_group": "P4/mbm", "cell": {"a": 8.222, "c": 3.814}, "sites": [["Ca", "4g", 0.1735, 0.6735, 0], ["Au", "4h", 0.3784, 0.8784, 0.5], ["Bi", "2b", 0, 0, 0.5]]}}, "notes_on_the_results": {"notes": ["Another structure of this formula, one from OQMD in space group Cmmm, lies 41 meV per atom below the crystal. That structure has a formation energy of −0.840 eV per atom and 24.8 Å³ per atom, and is listed with 5 atoms in its primitive cell. On its own mesh of k-points, that structure's gap is zero in r²SCAN+rVV10.", "No lower state came from starting with parallel or opposed spins."], "on_the_method": {"known_error": "On compounds with a large volume per atom in our tests, it missed measured formation enthalpies by 0.06 eV per atom and volumes by 1.7% on average. Its competing phases and elements may have used any of our builds. Put on one zero, their energies agreed within 0.13 meV per atom in nine of ten, but about one magnetic run in fifty ended in another state."}}, "run_times": {"relaxation_and_ground_state": ["The learned potential PET-MAD, first guess at the structure, which DFT may not use (10 atoms): 15 s on 4 vCPUs (AMD EPYC).", "r²SCAN+rVV10 single point, 9 runs (10 atoms): from 8 s (160 k-points, light settings) to 25 s (350 k-points) on 4 vCPUs (AMD EPYC), summing to 2.2 min.", "r²SCAN+rVV10 single point, 3 runs (20 atoms, spin-polarised, light settings): from 12 s (72 k-points) to 21 s (80 k-points) on 16 vCPUs (AMD EPYC), summing to 46 s.", "r²SCAN+rVV10 relaxation, 2 runs (10 atoms): 10 s (160 k-points, 5 steps) and 15 s (350 k-points, 7 steps) on 16 vCPUs (AMD EPYC).", "r²SCAN+rVV10 single point with band energies (10 atoms, 192 k-points, bands at 118 k-points): 8 s on 16 vCPUs (AMD EPYC).", "r²SCAN+rVV10 single point with density of states (10 atoms, 108 k-points, 864-point k-mesh for the density of states): 10 s on 16 vCPUs (AMD EPYC).", "r²SCAN+rVV10+SOC single point with density of states (10 atoms, 108 k-points, 864-point k-mesh for the density of states): 33 s on 16 vCPUs (AMD EPYC).", "Together these used 42 vCPU-minutes."]}}